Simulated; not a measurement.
{"formula": "Rb2KInF6", "space_group": "I4/m", "property": "large polarons", "method": {"name": "r²SCAN, by Fröhlich's model and Feynman's solution of it, from the band masses, the Born charges and the vibrations at Γ", "program": "dft", "known_error": "In our tests on six simple semiconductors and halides, the electrons' coupling lay within 20% of the value that follows from measurements in five (listed by Devreese, arXiv:cond-mat/0004497) and was half of it in CuCl (whose measured phonon we took from memory), and holes, edges of d or f bands and compounds of Pb, Bi or Po weren't tested."}, "notes": ["Spin–orbit coupling is left out. Where an edge is made of the levels of In, other than s levels, it can change that carrier's mass severalfold, and the other values change with the mass.", "Masses are in electron masses, at the polar phonons' energy from each band edge, and α is the Fröhlich coupling. The model leaves out short-range forces, which can trap a carrier whatever its α.", "Here k is in the reciprocal vectors of the cell that is given.", "The remaining notes are on the crystal's structure and ground state.", "The gap of a halide in r²SCAN is typically 25 to 35% too narrow, by our tests."], "caution": "Some of these results are doubtful; see the notes after them.", "structure": {"cell": {"a": 6.35, "c": 9.264}, "sites": [["Rb", "4d", 0, 0.5, 0.25], ["K", "2a", 0, 0, 0], ["In", "2b", 0, 0, 0.5], ["F", "4e", 0, 0, 0.2748], ["F", "8h", 0.2148, 0.3396, 0]], "relaxed_in": "r²SCAN", "starting_structure": "a measured one from the Crystallography Open Database"}, "values": {"electron_frohlich_coupling": null, "electron_polaron_binding_meV": null, "electron_polaron_mass_m_e": null, "hole_frohlich_coupling": null, "hole_polaron_binding_meV": null, "hole_polaron_mass_m_e": null, "mean_longitudinal_polar_phonon_meV": null}, "ground_state": {"method": "r²SCAN", "program": "dft", "energy_above_hull_meV_per_atom": 0, "magnetic_order": "none"}, "notes_on_the_results": {"notes": ["A vibration at Γ is too near zero to tell whether the crystal would distort. It lies at 14i cm⁻¹, and its kinetic energy is 70% F and 30% Rb.", "ε∞ is 2.03. What follows is for the undistorted crystal, and leaves out any vibration that stays imaginary with the long wave's own field. By the others, 1/ε∞ − 1/ε₀, as a mean over directions, is 0.360. The longitudinal polar modes that screen most lie between 11 and 61 meV. One mean stands for them only roughly. Of all this, only ε∞ counts as a value.", "Electrons, at Γ: the conductivity mass is 0.57, and α uses ⟨√m⟩² = 0.57. Summed over the polar modes, α is 6.14, and with a mean phonon of 29 meV the length √(ħ/2mω) is 15.2 Å. The polaron is bound by 199 meV, and its mass is 4.3. The polaron's binding and mass are unsure, since so strongly coupled a carrier may well trap itself and hop, which a large polaron's model doesn't describe. None of these numbers for the electrons counts as a value, since the crystal may distort.", "Holes, at the zone-boundary point k = (0.5, 0, 0.5): the conductivity mass is 4.3, and α uses ⟨√m⟩² = 6.1, over 2 bands. Summed over the polar modes, α is 20.00, and with a mean phonon of 29 meV the length √(ħ/2mω) is 4.7 Å. The polaron is bound by 1310 meV, and its mass is 21000. With the band's anisotropy, the coupling is taken to add to the polaron's mass as α = 22.78 would in a round band. The bands' mixing, which is left out, would make the polaron heavier. By direction and band, the masses run from about 1.6 to 42 or more, so one mass stands for them only roughly. The polaron's binding and mass are unsure, since so strongly coupled a carrier may well trap itself and hop, which a large polaron's model doesn't describe. None of these numbers for the holes counts as a value, since the crystal may distort, and since in r²SCAN another valley at a point near k = (0.22, 0.3, 0.49), or a flat stretch of the band, lies within 0.05 eV of their edge, and the model leaves that out."]}, "run_times": {"this_property": ["r²SCAN DFPT Γ-point phonons, permittivity and Born charges with their ground state (10 atoms, 4×4×4 k-mesh, further k-points of its own for the field's response): 21 s on 16 vCPUs (AMD EPYC).", "r²SCAN single point with band energies, 2 runs (10 atoms, 4×4×4 k-mesh): 9 s (bands at 15 k-points) and 11 s (bands at 49 k-points) on 4 vCPUs (AMD EPYC).", "r²SCAN single point with band energies (10 atoms, 4×4×4 k-mesh, bands at 189 k-points): 7 s on 16 vCPUs (AMD EPYC).", "Together these used 8.8 vCPU-minutes."]}}